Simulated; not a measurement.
{"formula": "CsMgCrCl6", "space_group": "P312", "property": "relaxed structure and formation energy", "method": {"name": "r²SCAN+U+rVV10 (U = 1 eV on Cr)", "program": "dft", "known_error": "On oxides and halides with a U in our tests, it missed measured formation enthalpies by 0.03 eV per atom and volumes by 2% on average. Its competing phases and elements may have used any of our builds. Put on one zero, their energies agreed within 0.13 meV per atom in nine of ten, but about one magnetic run in fifty ended in another state."}, "notes": ["A learned potential took the relaxation's first steps, and DFT finished it. No distortion of lower symmetry was looked for, except any that an order of spins or orbitals brings, so the crystal may be unstable against one.", "The hull is built from a list of measured and predicted phases of these elements, in the same method. Most of those were relaxed by a learned potential and then loosely by DFT, which in a few left the potential's cell as it was.", "The energies of the metals with a U, and of O₂, F₂ and Cl₂, each have a shift that is fitted to measured formation enthalpies.", "The formation energy is relative to bcc Cs, hcp Mg, Cr's fitted energy and Cl₂'s fitted energy.", "Our list of phases has no other structure of this formula, so none was compared.", "In our tests on five chlorides and bromides, the gap in r²SCAN with a U was up to 1.5 eV too narrow.", "r²SCAN+U+rVV10 can choose the wrong magnetic order, or give one to a crystal that really has none."], "caution": "Some of these results are doubtful; see the notes after them.", "values": {"formation_energy_eV_per_atom": -1.872, "energy_above_hull_meV_per_atom": 37, "band_gap_eV": 2.95, "gap_is_direct": true, "least_direct_gap_eV": 2.95, "density_g_per_cm3": 2.64, "volume_Å3_per_atom": 29.53, "magnetic_order": "ferromagnetic", "kind_of_order_is_decided_in_this_method": false, "net_moment_μB_per_formula_unit": 3.0, "dimensions_of_bonding": 3, "is_polar": false, "nearest_neighbours_Å": {"Cr–Cl": 2.36, "Mg–Cl": 2.49, "Cs–Cl": 3.41}, "neighbours": {"Cs": "6 Cl at 3.41 Å", "Mg": "6 Cl at 2.49 Å [MgCl₆ octahedron, angles 81 to 95°]", "Cr": "6 Cl at 2.36 Å [CrCl₆ octahedron, angles 86 to 95°]", "Cl": "1 Cr at 2.36 Å, 1 Mg at 2.49 Å and 1 Cs at 3.41 Å"}, "shortest_distances_of_other_pairs_Å": {"Mg–Cr": 3.62}, "lowest_mixture_of_other_formulas": [{"formula": "Cs3Cr2Cl9", "space_group": "P6_3/mmc", "share_of_atoms": 0.518, "formation_energy_eV_per_atom": -1.889, "structure_is_from": "the Materials Project"}, {"formula": "MgCl2", "space_group": "R-3m", "share_of_atoms": 0.333, "formation_energy_eV_per_atom": -2.155, "structure_is_from": "the Materials Project"}, {"formula": "CrCl3", "space_group": "R-3", "share_of_atoms": 0.148, "formation_energy_eV_per_atom": -1.428, "structure_is_from": "the Materials Project"}], "energy_above_that_mixture_meV_per_atom": 37}, "structure": {"cell": {"a": 6.27, "c": 7.805}, "sites": [["Cs", "1a", 0, 0, 0], ["Mg", "1d", "1/3", "2/3", 0.5], ["Cr", "1f", "2/3", "1/3", 0.5], ["Cl", "6l", 0.3721, 0.0153, 0.3246]], "relaxed_in": "r²SCAN+U+rVV10 (U = 1 eV on Cr)", "before_relaxation": {"source": "a calculated one from the Alexandria database", "space_group": "P312", "cell": {"a": 6.397, "c": 7.877}, "sites": [["Cs", "1a", 0, 0, 0], ["Mg", "1d", "1/3", "2/3", 0.5], ["Cr", "1f", "2/3", "1/3", 0.5], ["Cl", "6l", 0.3798, 0.0174, 0.3255]]}}, "notes_on_the_results": {"notes": ["The lowest orders that were compared lie within 1 meV per magnetic atom of each other, so in this method the crystal would order only below about 10 K, if at all, unless other pairs of spins couple more strongly.", "Through its 6 Cl, Mg shares edges with 3 Cr. Through its 6 Cl, Cr shares edges with 3 Mg. That count leaves out Cs.", "The magnetic order is undecided, since the lowest states are too close to rank with confidence.", "Occupations of the d shells' natural orbitals, out of 1 for each spin, with U = 1 eV on Cr: Cr, majority 0.98 × 3, 0.37 × 2 and minority 0.25 × 2, 0.08 × 3.", "The band gap is direct, at a point near k = (0.33, 0.33, 0.08). Both edges of the gap belong to the majority spin. Here k is in the reciprocal axes of the conventional cell."]}, "run_times": {"relaxation_and_ground_state": ["The learned potential PET-OMat, first guess at the structure, which DFT may not use (9 atoms): 13 s on 4 vCPUs (AMD EPYC).", "r²SCAN+U+rVV10 single point, 6 runs (spin-polarised): from 16 s (9 atoms, 24 k-points, light settings) to 37 s (9 atoms, 180 k-points) on 4 vCPUs (Intel Xeon), summing to 2.6 min.", "r²SCAN+U+rVV10 single point, 2 runs (spin-polarised): 22 s (9 atoms, 192 k-points) and 24 s (18 atoms, 96 k-points) on 16 vCPUs (Intel Xeon).", "r²SCAN+U+rVV10 relaxation (9 atoms, 48 k-points, spin-polarised, 5 steps): 7 s on 16 vCPUs (AMD EPYC).", "r²SCAN+U+rVV10 single point (9 atoms, 24 k-points, light settings): 25 s on 4 vCPUs (Intel Xeon).", "r²SCAN+U+rVV10 single point with band energies, 2 runs (9 atoms, 192 k-points, spin-polarised): 6 s (bands at 9 k-points) and 9 s (bands at 34 k-points) on 16 vCPUs (AMD EPYC).", "Together these used 31 vCPU-minutes."]}}